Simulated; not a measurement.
{"formula": "TiMnPtGa", "space_group": "F-43m", "property": "relaxed structure and formation energy", "method": {"name": "r²SCAN", "program": "dft", "known_error": "On magnetic metals in our tests, it missed measured formation enthalpies by 0.08 eV per atom and volumes by 2% on average. Its competing phases and elements may have used any of our builds. Put on one zero, their energies agreed within 0.13 meV per atom in nine of ten, but about one magnetic run in fifty ended in another state."}, "notes": ["A learned potential took the relaxation's first steps, and DFT finished it. No distortion of lower symmetry was looked for, except any that an order of spins or orbitals brings, so the crystal may be unstable against one.", "The values with spin–orbit coupling rest on a further run, with no atom moved and the spins started along c. All the others leave it out.", "The hull is built from a list of measured and predicted phases of these elements, in the same method. Most of those were relaxed by a learned potential and then loosely by DFT, which in a few left the potential's cell as it was.", "In our tests the cohesive energies of 22 transition metals missed by 0.4 eV per atom on average, and a compound carries its elements' errors in proportion.", "The states at the Fermi level are averaged over about 0.1 eV.", "Our list of phases has no other structure of this formula, so none was compared.", "r²SCAN can give a metal moments that are too large, or that the real one lacks, and can choose the wrong order."], "caution": "Some of these results are doubtful; see the notes after them.", "structure": {"cell": {"a": 6.173}, "sites": [["Ti", "4a", 0, 0, 0], ["Mn", "4c", 0.25, 0.25, 0.25], ["Pt", "4d", 0.75, 0.75, 0.75], ["Ga", "4b", 0.5, 0.5, 0.5]], "relaxed_in": "r²SCAN", "before_relaxation": {"source": "a calculated one from the Open Quantum Materials Database", "space_group": "F-43m", "cell": {"a": 6.057}, "sites": [["Ti", "4a", 0, 0, 0], ["Mn", "4c", 0.25, 0.25, 0.25], ["Pt", "4d", 0.75, 0.75, 0.75], ["Ga", "4b", 0.5, 0.5, 0.5]]}}, "values": {"formation_energy_eV_per_atom": -0.583, "energy_above_hull_meV_per_atom": 120, "cohesive_energy_eV_per_atom": 4.69, "band_gap_eV": 0.0, "states_at_fermi_level_per_eV_per_atom": 0.69, "unenhanced_sommerfeld_coefficient_mJ_per_K2_per_mol_of_atoms": 1.63, "density_g_per_cm3": 10.38, "volume_Å3_per_atom": 14.7, "magnetic_order": "antiferromagnetic", "kind_of_order_is_decided_in_this_method": true, "net_moment_μB_per_formula_unit": 0.0, "formation_energy_with_spin_orbit_eV_per_atom": -0.579, "band_gap_with_spin_orbit_eV": 0.0, "states_at_fermi_level_with_spin_orbit_per_eV_per_atom": 0.71, "dimensions_of_bonding": 3, "is_polar": false, "nearest_neighbours_Å": {"Mn–Ga": 2.67, "Ti–Mn": 2.67, "Ti–Pt": 2.67}, "neighbours": {"Ti": "4 Pt at 2.67 Å, 4 Mn at 2.67 Å and 6 Ga at 3.09 Å", "Mn": "4 Ti at 2.67 Å, 4 Ga at 2.67 Å and 6 Pt at 3.09 Å", "Pt": "4 Ti at 2.67 Å, 4 Ga at 2.67 Å and 6 Mn at 3.09 Å", "Ga": "4 Mn at 2.67 Å, 4 Pt at 2.67 Å and 6 Ti at 3.09 Å"}, "lowest_mixture_of_other_formulas": [{"formula": "TiPtGa", "space_group": "P-62c", "share_of_atoms": 0.529, "formation_energy_eV_per_atom": -0.909, "structure_is_by_analogy": true}, {"formula": "Mn3Pt", "space_group": "I4/mmm", "share_of_atoms": 0.294, "formation_energy_eV_per_atom": -0.479, "structure_is_by_analogy": true}, {"formula": "Ti4MnGa3", "space_group": "I4/mcm", "share_of_atoms": 0.118, "formation_energy_eV_per_atom": -0.485, "structure_is_from": "our own calculations"}, {"formula": "TiMnGa2", "space_group": "P4/mmm", "share_of_atoms": 0.059, "formation_energy_eV_per_atom": -0.404, "structure_is_from": "Alexandria"}], "energy_above_that_mixture_meV_per_atom": 120}, "notes_on_the_results": {"notes": ["The formation energy is relative to ω-Ti (lower in r²SCAN than its usual form), antiferromagnetic δ-Mn (lower in r²SCAN than its usual form), fcc Pt and α-Ga.", "In its magnetic order, a distortion strains the crystal by up to 2.7%, which is averaged out in the structure that is given."]}, "run_times": {"relaxation_and_ground_state": ["The learned potential PET-OMat, first guess at the structure, which DFT may not use (4 atoms): 11 s on 4 vCPUs (AMD EPYC).", "r²SCAN single point, 2 runs (4 atoms, spin-polarised): 10 s (6×6×6 k-mesh) and 10 s (9×9×9 k-mesh, light settings) on 4 vCPUs (AMD EPYC).", "r²SCAN relaxation (4 atoms, 9×9×9 k-mesh, spin-polarised, 5 steps): 16 s on 4 vCPUs (AMD EPYC).", "r²SCAN relaxation, 3 runs (spin-polarised): from 11 s (4 atoms, 15×15×15 k-mesh, 4 steps) to 25 s (8 atoms, 720 k-points, 7 steps) on 16 vCPUs (AMD EPYC), summing to 47 s.", "r²SCAN single point, 6 runs (spin-polarised): from 7 s (4 atoms, 9×9×9 k-mesh, light settings) to 42 s (8 atoms, 720 k-points) on 4 vCPUs (AMD EPYC), summing to 2.0 min.", "r²SCAN single point, 2 runs (spin-polarised): 12 s (8 atoms, 864 k-points) and 18 s (16 atoms, 256 k-points, light settings) on 16 vCPUs (AMD EPYC).", "r²SCAN single point with band energies (8 atoms, 720 k-points, bands at 186 k-points, spin-polarised): 17 s on 16 vCPUs (AMD EPYC).", "r²SCAN single point with density of states (8 atoms, 245 k-points, 1,960-point k-mesh for the density of states, spin-polarised): 18 s on 16 vCPUs (AMD EPYC).", "r²SCAN+SOC single point with density of states (8 atoms, 245 k-points, 1,960-point k-mesh for the density of states): 33 s on 16 vCPUs (AMD EPYC).", "Together these used 50 vCPU-minutes."]}}